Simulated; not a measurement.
{"formula": "FeF2", "space_group": "P4_2/mnm", "property": "quasiparticle band gap", "method": {"name": "G₀W₀ from r²SCAN, without phonons or spin–orbit coupling, but for the values that name the coupling", "program": "VASP 6.6.1", "known_error": "In our tests on 16 magnetic insulators of 3d metals, G₀W₀ from r²SCAN missed the measured gap, mostly an optical one, by 0.35 eV on average and by 1.1 at worst, and was usually too narrow."}, "notes": ["The d orbitals of Fe are filled as in the ground state, but neither r²SCAN nor G₀W₀ has a U.", "Excitations within a partly filled d shell can absorb light far below this gap.", "VASP gives the quasiparticle levels, in the ground state's magnetic order, and our own scripts extrapolate them in k-points and basis and interpolate them between k-points.", "The remaining notes are on the crystal's structure and ground state.", "r²SCAN+U can choose the wrong magnetic order, or give one to a crystal that really has none."], "caution": "The crystal's structure or ground state is in some doubt; see the notes after the results.", "values": {"band_gap_eV": 4.08, "gap_type": "indirect", "valence_top_at": "R", "conduction_bottom_at": "Γ", "least_direct_gap_eV": 4.33, "least_direct_gap_at": "Γ", "numerical_error_eV": 0.1, "band_gap_with_spin_orbit_eV": 4.09, "band_gap_in_r²SCAN_eV": 1.27, "quasiparticle_weight_at_valence_top": 0.71, "quasiparticle_weight_at_conduction_bottom": 0.83}, "structure": {"cell": {"a": 4.705, "c": 3.322}, "sites": [["Fe", "2a", 0, 0, 0], ["F", "4f", 0.3006, 0.3006, 0]], "relaxed_in": "r²SCAN+U (U = 2.5 eV on Fe)", "starting_structure": "a measured one from the Crystallography Open Database"}, "ground_state": {"method": "r²SCAN+U", "program": "our DFT code", "energy_above_hull_meV_per_atom": 0, "band_gap_eV": 2.93, "magnetic_order": "antiferromagnetic"}, "notes_on_the_results": {"notes": ["By their charge within the atoms' spheres, the states at the top are 90% Fe d, and those at the bottom 13% Fe s and 12% F s. At the bottom, most of the charge lies between the spheres. At the k-points that were calculated, the lowest empty level with 35% or more of its charge in d orbitals lies 0.80 eV above the bottom. It has 84% in them, with most on Fe. In r²SCAN a d level is the lowest. In these runs r²SCAN's own gap is 1.27 eV, and these two states lie 1.63 eV apart in it. The electrons' permittivity ε∞, in the RPA on r²SCAN's orbitals, is 2.6 on the finest mesh. The quasiparticles' weights Z are 0.71 at the top and 0.83 at the bottom.", "Convergence: meshes of 8 and 16 k-points, with the screening and the empty bands cut off at 100 eV, put the two edge states 3.61 eV apart. Extrapolating the mesh changes that by −0.01 eV, and extrapolating the basis by +0.47 eV. These steps are numerical, and only their sum is G₀W₀'s gap. The basis's effect was found on a coarse mesh, with cutoffs of up to 400 eV, and carried to these states by a fit on their orbitals. The gap's numerical error is about ±0.10 eV, mostly from the basis.", "With spin–orbit coupling and the spins along c, the gap is 4.09 eV and the lowest empty d level lies 0.80 eV above the bottom. The shifts are those of like states in self-consistent r²SCAN+U, at the edges' k-points and others near them in energy. That run has a U of 4 eV, starts from the collinear filling of the d orbitals, and tries no other.", "The remaining notes are on the crystal's structure and ground state.", "Only estimates put some other structures of this formula higher, so one may still be lower. They rest partly on a stored DFT result in our DFT code's r²SCAN+U+rVV10, shifted by a fit to the scale of our DFT code's r²SCAN+U, and partly on a structure that a learned potential relaxed, and DFT didn't."]}, "run_times": {"this_property": ["Our DFT code, r²SCAN+U single point with band energies (6 atoms, 504 k-points, bands at 3 k-points, spin-polarised): 13 s on 4 vCPUs (AMD EPYC)."]}}